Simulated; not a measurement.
{"formula": "AgMnTaS4", "space_group": "Imma", "property": "magnetic ground state among collinear orders", "method": {"name": "r²SCAN", "program": "dft", "known_error": "On metals of V to Ni other than oxides and halides in our tests, it told rightly whether a magnet has a net moment or is an antiferromagnet in 82 of 96, made strong magnets' net moments 14% too large on average, and gave moments to 13 of 22 that have no magnetic order. Its competing phases and elements may have used any of our builds. Put on one zero, their energies agreed within 0.13 meV per atom in nine of ten, but about one magnetic run in fifty ended in another state."}, "notes": ["The moments are spins alone, and a site's is that within a sphere whose radius is about 0.4 of its atom's shortest bond.", "The values with spin–orbit coupling rest on a further run, with no atom moved and the spins started along c. All the others leave it out.", "Plain r²SCAN's moments in the antiferromagnetic metals that we tested were about right where the measured ones are large, but 1 to 2 μB too high where those are about 2 μB or less. Plain r²SCAN also gives moments, small or large, to many metals that have no magnetic order.", "Without a U, r²SCAN can turn an insulating sulfide or selenide with moments into a metal, as r²SCAN did GaV₄S₈ in our tests, though most such metals had no gap in HSE06 either."], "caution": "Some of these results are doubtful; see the notes after them.", "structure": {"cell": {"a": 7.147, "b": 7.343, "c": 10.931}, "sites": [["Ag", "4e", 0, 0.25, 0.612], ["Mn", "4a", 0, 0, 0], ["Ta", "4c", 0.25, 0.25, 0.25], ["S", "8h", 0, 0.0181, 0.248], ["S", "8i", 0.2283, 0.25, 0.0261]], "relaxed_in": "r²SCAN", "starting_structure": "a calculated one from the Alexandria database"}, "values": {"magnetic_order": "antiferromagnetic", "kind_of_order_is_decided_in_this_method": true, "net_moment_μB_per_formula_unit": 0.0, "site_moments_μB": {"Mn": [4.13, -4.13]}, "with_spin_orbit": {"sizes_of_spin_moments_μB": {"Mn": 4.13}}, "without_it_on_the_same_k_points": {"sizes_of_spin_moments_μB": {"Mn": 4.13}}, "list_of_orders": [{"order": "the ground state's order (spins opposed in all of the Mn–Mn pairs at 3.68 Å, all at 6.53 Å and none at 7.15 Å)", "energy_meV_per_magnetic_atom": -11.5}, {"order": "spins opposed in all of the Mn–Mn pairs at 3.68 Å, half at 6.53 Å and all at 7.15 Å", "energy_meV_per_magnetic_atom": -8.5}, {"order": "spins opposed in half of the Mn–Mn pairs at 3.68 Å, half at 6.53 Å and none at 7.15 Å", "energy_meV_per_magnetic_atom": -5.8}, {"order": "parallel spins", "energy_meV_per_magnetic_atom": 0}]}, "ground_state": {"method": "r²SCAN", "program": "dft", "energy_above_hull_meV_per_atom": 27}, "notes_on_the_results": {"notes": ["By their coarse meshes of k-points, the list's energies can be several meV off.", "Spins are opposed in all of the Mn–Mn pairs at 3.67 Å. The spins form alternating (011) layers, 3.0 Å apart.", "This is the lowest state found from eight collinear starts. The list's distances and energies, per Mn, are from rougher runs with fewer k-points, on the structure relaxed from parallel spins. With the two compared states relaxed and with the full k-points, this state lies 16.5 meV per Mn below parallel spins. The list leaves out further states, from +0.6 up."]}}